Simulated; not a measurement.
{"series": "elimination from an adsorbed fragment, as the face changes (reaction: SiH₂Cl* + H* → SiH₂* + HCl(g); crystal: Si; cover of the other sites: H)", "what_changes": "the face", "about": "These values are gathered from the members' own records, and the series may have further members that aren't given here. A pair of members is compared in the methods that have both. The methods disagree on it if two put it in opposite orders, each by more than any stated margin, and it's otherwise too close to tell if one is within that margin. Signs are counted likewise. A percentage is null where the mean size is within the margin. Agreement between methods doesn't show that they're right.", "quantities": [{"quantity": "the barrier from the lowest earlier minimum on the surface to the saddle, in eV", "methods_and_checks": ["Plane-wave PAW DFT on slabs in the DFT code, with no zero-point terms. A learned potential proposed the structures, r²SCAN+rVV10 converged them, and any other method is a single point on those. This sort of step hasn't been checked against measurements. Where 17 of our saddles' energies from the gas were set against experiments, mostly for small molecules on silicon and metals, r²SCAN+rVV10 was off by 0.38 eV on average (70% of their mean size), and too low in 16. On the same structures the error was 0.30 eV (55%) in rev-vdW-DF2, 0.28 eV (51%) in RPBE. RPBE has no dispersion term, so can put a state that dispersion binds, as it does a large adsorbed molecule, far too high. The methods' agreement is therefore also counted without it. A value “on a cluster” is a hybrid's on the slab, corrected to the named method on a cluster that is cut from it, and so isn't independent of that hybrid's."], "members": [{"member": "(001)-2×1 with rebonded SB steps, at two neighbouring rebonded atoms at a step's foot (Si–SiH₂Cl and Si–H)", "r²SCAN+rVV10": 2.84, "CCSD(T) on a cluster": 3.15, "HSE06-D3(BJ)": 2.86, "rev-vdW-DF2": 2.62, "RPBE": 2.97, "ωB97M-V": 3.12}, {"member": "(001)-2×1 with unrebonded SB steps, at two neighbouring atoms of a step's edge (Si–SiH₂Cl and Si–H)", "note": "Its value was withheld."}, {"member": "(001)-2×1, at the two atoms of one dimer (Si–SiH₂Cl and Si–H)", "r²SCAN+rVV10": 2.59, "CCSD(T) on a cluster": 3.0, "HSE06-D3(BJ)": 2.63, "rev-vdW-DF2": 2.46, "RPBE": 2.46, "ωB97M-V": 2.97}, {"member": "(110), at two bonded surface atoms (Si–SiH₂Cl and Si–H)", "note": "Its own record lists a doubt.", "r²SCAN+rVV10": 2.81, "CCSD(T) on a cluster": 3.24, "HSE06-D3(BJ)": 2.88, "rev-vdW-DF2": 2.69, "RPBE": 2.68, "ωB97M-V": 3.22}], "agreement": {"margin": 0.03, "all methods but CCSD(T) on a cluster and RPBE": {"on_each_member's_sign": {"agree": 3, "disagree": 0}, "on_each_pair's_order": {"agree": 2, "disagree": 0, "too_close_to_tell": 1}}, "all methods": {"on_each_member's_sign": {"agree": 3, "disagree": 0}, "on_each_pair's_order": {"agree": 2, "disagree": 1}}, "HSE06-D3(BJ) against r²SCAN+rVV10": {"on_each_member's_sign": {"agree": 3, "disagree": 0}, "on_each_pair's_order": {"agree": 2, "disagree": 0, "too_close_to_tell": 1}, "mean_difference": 0.0433, "mean_absolute_difference_as_percent_of_the_mean_size": 1.6, "mean_absolute_difference_in_changes_between_members_as_percent_of_their_mean_size": 20.0}, "rev-vdW-DF2 against r²SCAN+rVV10": {"on_each_member's_sign": {"agree": 3, "disagree": 0}, "on_each_pair's_order": {"agree": 2, "disagree": 0, "too_close_to_tell": 1}, "mean_difference": -0.157, "mean_absolute_difference_as_percent_of_the_mean_size": 5.7, "mean_absolute_difference_in_changes_between_members_as_percent_of_their_mean_size": 40.0}, "ωB97M-V against r²SCAN+rVV10": {"on_each_member's_sign": {"agree": 3, "disagree": 0}, "on_each_pair's_order": {"agree": 2, "disagree": 0, "too_close_to_tell": 1}, "mean_difference": 0.357, "mean_absolute_difference_as_percent_of_the_mean_size": 13.0, "mean_absolute_difference_in_changes_between_members_as_percent_of_their_mean_size": 52.0}, "CCSD(T) on a cluster against r²SCAN+rVV10": {"on_each_member's_sign": {"agree": 3, "disagree": 0}, "on_each_pair's_order": {"agree": 2, "disagree": 0, "too_close_to_tell": 1}, "mean_difference": 0.383, "mean_absolute_difference_as_percent_of_the_mean_size": 14.0, "mean_absolute_difference_in_changes_between_members_as_percent_of_their_mean_size": 48.0}, "RPBE against r²SCAN+rVV10": {"on_each_member's_sign": {"agree": 3, "disagree": 0}, "on_each_pair's_order": {"agree": 2, "disagree": 0, "too_close_to_tell": 1}, "mean_difference": -0.0433, "mean_absolute_difference_as_percent_of_the_mean_size": 4.7, "mean_absolute_difference_in_changes_between_members_as_percent_of_their_mean_size": 104.0}}}, {"quantity": "the largest rise on the whole way from the reactants to the products, any desorption included, in eV", "methods_and_checks": ["Plane-wave PAW DFT on slabs in the DFT code, with no zero-point terms. A learned potential proposed the structures, r²SCAN+rVV10 converged them, and any other method is a single point on those. This sort of step hasn't been checked against measurements. Where 17 of our saddles' energies from the gas were set against experiments, mostly for small molecules on silicon and metals, r²SCAN+rVV10 was off by 0.38 eV on average (70% of their mean size), and too low in 16. On the same structures the error was 0.30 eV (55%) in rev-vdW-DF2, 0.28 eV (51%) in RPBE. RPBE has no dispersion term, so can put a state that dispersion binds, as it does a large adsorbed molecule, far too high. The methods' agreement is therefore also counted without it. A value “on a cluster” is a hybrid's on the slab, corrected to the named method on a cluster that is cut from it, and so isn't independent of that hybrid's."], "members": [{"member": "(001)-2×1 with rebonded SB steps, at two neighbouring rebonded atoms at a step's foot (Si–SiH₂Cl and Si–H)", "r²SCAN+rVV10": 2.84, "CCSD(T) on a cluster": 3.15, "HSE06-D3(BJ)": 2.86, "rev-vdW-DF2": 2.62, "RPBE": 2.97, "ωB97M-V": 3.12}, {"member": "(001)-2×1 with unrebonded SB steps, at two neighbouring atoms of a step's edge (Si–SiH₂Cl and Si–H)", "note": "Its value was withheld."}, {"member": "(001)-2×1, at the two atoms of one dimer (Si–SiH₂Cl and Si–H)", "r²SCAN+rVV10": 2.59, "CCSD(T) on a cluster": 3.0, "HSE06-D3(BJ)": 2.63, "rev-vdW-DF2": 2.46, "RPBE": 2.46, "ωB97M-V": 2.97}, {"member": "(110), at two bonded surface atoms (Si–SiH₂Cl and Si–H)", "note": "Its own record lists a doubt.", "r²SCAN+rVV10": 2.81, "CCSD(T) on a cluster": 3.24, "HSE06-D3(BJ)": 2.88, "rev-vdW-DF2": 2.69, "RPBE": 2.68, "ωB97M-V": 3.22}], "agreement": {"margin": 0.03, "all methods but CCSD(T) on a cluster and RPBE": {"on_each_member's_sign": {"agree": 3, "disagree": 0}, "on_each_pair's_order": {"agree": 2, "disagree": 0, "too_close_to_tell": 1}}, "all methods": {"on_each_member's_sign": {"agree": 3, "disagree": 0}, "on_each_pair's_order": {"agree": 2, "disagree": 1}}, "HSE06-D3(BJ) against r²SCAN+rVV10": {"on_each_member's_sign": {"agree": 3, "disagree": 0}, "on_each_pair's_order": {"agree": 2, "disagree": 0, "too_close_to_tell": 1}, "mean_difference": 0.0433, "mean_absolute_difference_as_percent_of_the_mean_size": 1.6, "mean_absolute_difference_in_changes_between_members_as_percent_of_their_mean_size": 20.0}, "rev-vdW-DF2 against r²SCAN+rVV10": {"on_each_member's_sign": {"agree": 3, "disagree": 0}, "on_each_pair's_order": {"agree": 2, "disagree": 0, "too_close_to_tell": 1}, "mean_difference": -0.157, "mean_absolute_difference_as_percent_of_the_mean_size": 5.7, "mean_absolute_difference_in_changes_between_members_as_percent_of_their_mean_size": 40.0}, "ωB97M-V against r²SCAN+rVV10": {"on_each_member's_sign": {"agree": 3, "disagree": 0}, "on_each_pair's_order": {"agree": 2, "disagree": 0, "too_close_to_tell": 1}, "mean_difference": 0.357, "mean_absolute_difference_as_percent_of_the_mean_size": 13.0, "mean_absolute_difference_in_changes_between_members_as_percent_of_their_mean_size": 52.0}, "CCSD(T) on a cluster against r²SCAN+rVV10": {"on_each_member's_sign": {"agree": 3, "disagree": 0}, "on_each_pair's_order": {"agree": 2, "disagree": 0, "too_close_to_tell": 1}, "mean_difference": 0.383, "mean_absolute_difference_as_percent_of_the_mean_size": 14.0, "mean_absolute_difference_in_changes_between_members_as_percent_of_their_mean_size": 48.0}, "RPBE against r²SCAN+rVV10": {"on_each_member's_sign": {"agree": 3, "disagree": 0}, "on_each_pair's_order": {"agree": 2, "disagree": 0, "too_close_to_tell": 1}, "mean_difference": -0.0433, "mean_absolute_difference_as_percent_of_the_mean_size": 4.7, "mean_absolute_difference_in_changes_between_members_as_percent_of_their_mean_size": 104.0}}}, {"quantity": "the reaction energy, in eV", "methods_and_checks": ["Plane-wave PAW DFT on slabs in the DFT code, with no zero-point terms. A learned potential proposed the structures, r²SCAN+rVV10 converged them, and any other method is a single point on those. This sort of step hasn't been checked against measurements. Where 17 of our saddles' energies from the gas were set against experiments, mostly for small molecules on silicon and metals, r²SCAN+rVV10 was off by 0.38 eV on average (70% of their mean size), and too low in 16. On the same structures the error was 0.30 eV (55%) in rev-vdW-DF2, 0.28 eV (51%) in RPBE. RPBE has no dispersion term, so can put a state that dispersion binds, as it does a large adsorbed molecule, far too high. The methods' agreement is therefore also counted without it. A value “on a cluster” is a hybrid's on the slab, corrected to the named method on a cluster that is cut from it, and so isn't independent of that hybrid's."], "members": [{"member": "(001)-2×1 with rebonded SB steps, at two neighbouring rebonded atoms at a step's foot (Si–SiH₂Cl and Si–H)", "r²SCAN+rVV10": 2.09, "CCSD(T) on a cluster": 2.18, "HSE06-D3(BJ)": 2.07, "rev-vdW-DF2": 1.93, "RPBE": 1.64, "ωB97M-V": 2.23}, {"member": "(001)-2×1 with unrebonded SB steps, at two neighbouring atoms of a step's edge (Si–SiH₂Cl and Si–H)", "note": "Its own record lists a doubt. Its largest rise ends at a product far above its lowest.", "r²SCAN+rVV10": 2.01, "HSE06-D3(BJ)": 1.98, "rev-vdW-DF2": 1.88, "RPBE": 1.54}, {"member": "(001)-2×1, at the two atoms of one dimer (Si–SiH₂Cl and Si–H)", "r²SCAN+rVV10": 2.15, "CCSD(T) on a cluster": 2.24, "HSE06-D3(BJ)": 2.18, "rev-vdW-DF2": 2.07, "RPBE": 1.83, "ωB97M-V": 2.3}, {"member": "(110), at two bonded surface atoms (Si–SiH₂Cl and Si–H)", "note": "Its own record lists a doubt.", "r²SCAN+rVV10": 2.48, "CCSD(T) on a cluster": 2.59, "HSE06-D3(BJ)": 2.52, "rev-vdW-DF2": 2.39, "RPBE": 2.04, "ωB97M-V": 2.65}], "agreement": {"margin": 0.03, "all methods but CCSD(T) on a cluster and RPBE": {"on_each_member's_sign": {"agree": 4, "disagree": 0}, "on_each_pair's_order": {"agree": 6, "disagree": 0}}, "all methods": {"on_each_member's_sign": {"agree": 4, "disagree": 0}, "on_each_pair's_order": {"agree": 6, "disagree": 0}}, "HSE06-D3(BJ) against r²SCAN+rVV10": {"on_each_member's_sign": {"agree": 4, "disagree": 0}, "on_each_pair's_order": {"agree": 6, "disagree": 0}, "mean_difference": 0.005, "mean_absolute_difference_as_percent_of_the_mean_size": 1.4, "mean_absolute_difference_in_changes_between_members_as_percent_of_their_mean_size": 17.7}, "rev-vdW-DF2 against r²SCAN+rVV10": {"on_each_member's_sign": {"agree": 4, "disagree": 0}, "on_each_pair's_order": {"agree": 6, "disagree": 0}, "mean_difference": -0.115, "mean_absolute_difference_as_percent_of_the_mean_size": 5.3, "mean_absolute_difference_in_changes_between_members_as_percent_of_their_mean_size": 19.0}, "ωB97M-V against r²SCAN+rVV10": {"on_each_member's_sign": {"agree": 3, "disagree": 0}, "on_each_pair's_order": {"agree": 3, "disagree": 0}, "mean_difference": 0.153, "mean_absolute_difference_as_percent_of_the_mean_size": 6.8, "mean_absolute_difference_in_changes_between_members_as_percent_of_their_mean_size": 7.7}, "RPBE against r²SCAN+rVV10": {"on_each_member's_sign": {"agree": 4, "disagree": 0}, "on_each_pair's_order": {"agree": 6, "disagree": 0}, "mean_difference": -0.42, "mean_absolute_difference_as_percent_of_the_mean_size": 19.2, "mean_absolute_difference_in_changes_between_members_as_percent_of_their_mean_size": 31.3}, "CCSD(T) on a cluster against r²SCAN+rVV10": {"on_each_member's_sign": {"agree": 3, "disagree": 0}, "on_each_pair's_order": {"agree": 3, "disagree": 0}, "mean_difference": 0.0967, "mean_absolute_difference_as_percent_of_the_mean_size": 4.3, "mean_absolute_difference_in_changes_between_members_as_percent_of_their_mean_size": 5.1}}}]}